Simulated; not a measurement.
{"formula": "SrCaIrO6", "space_group": "P-31c", "property": "band gap", "method": {"name": "HSE06, without phonons or spin–orbit coupling", "program": "dft", "known_error": "In our tests HSE06 and r²SCAN disagreed on which magnets are half-metals, as on Co₂MnSi and Co₂FeSi, and we have no test of one spin's gap against measurement."}, "notes": ["HSE06 exaggerates a metal's splitting of the spins, and can make a half-metal of one that really has no such gap, or no moments.", "The calculation keeps the crystal's symmetry, so it could miss a gap that needs orbitals or charges to order, or atoms to pair.", "Spin–orbit coupling, which is left out, can open a gap in a partly filled 4d or 5d shell.", "An atomic sphere holds only a third to three quarters of a 4d or 5d ion's spin.", "The remaining notes are on the crystal's structure and ground state.", "Without a U, r²SCAN can turn an insulating oxide or halide with moments into a metal.", "The magnetic orders were compared without spin–orbit coupling, which is strong on Ir, and can change which is lowest.", "r²SCAN can give a metal moments that are too large, or that the real one lacks, and can choose the wrong order."], "caution": "The crystal's structure or ground state is in some doubt; see the notes after the results.", "values": {"band_gap_eV": 0.0, "gap_of_one_spin_eV": 1.56, "sizes_of_the_largest_moments_within_atomic_spheres_μB": {"Ir": 0.44}}, "structure": {"cell": {"a": 5.594, "c": 9.994}, "sites": [["Sr", "2b", 0, 0, 0], ["Ca", "2c", "1/3", "2/3", 0.25], ["Ir", "2d", "2/3", "1/3", 0.25], ["O", "12i", 0.0579, 0.3944, 0.6434]], "relaxed_in": "r²SCAN", "starting_structure": "a calculated one from the Alexandria database"}, "ground_state": {"method": "r²SCAN", "program": "dft", "energy_above_hull_meV_per_atom": 164, "band_gap_eV": 0.0, "band_gap_with_spin_orbit_eV": 0.0, "magnetic_order": "ferromagnetic"}, "notes_on_the_results": {"notes": ["It is a half-metal in HSE06: the minority spin has a gap of 1.56 eV, with the Fermi level about 1.1 eV above the gap's lower edge.", "In r²SCAN it isn't a half-metal.", "The remaining notes are on the crystal's structure and ground state.", "The Ir ions lie on a symmetry axis and, by a rough count from the net moment, may have their d level partly filled. Uniform strains that split it led to no clearly lower state, but no run started from a Jahn–Teller distortion that alternates from ion to ion. So r²SCAN could have missed a gap that needs such a distortion, or an order of the orbitals or charges."]}, "run_times": {"this_property": ["HSE06 single point with band energies (18 atoms, 75 k-points, bands at 12 k-points, spin-polarised): 1.7 min on 16 vCPUs (AMD EPYC).", "HSE06 single point with band energies (18 atoms, 75 k-points, bands at 12 k-points, spin-polarised): 64 s on 32 vCPUs (AMD EPYC).", "PBEsol+U single point, 2 runs (18 atoms, 12 k-points, spin-polarised): 9 s each on 4 vCPUs (AMD EPYC).", "PBEsol+U search for the lowest filling of the orbitals (18 atoms, 12 k-points, spin-polarised, light settings): 3.0 min on 4 vCPUs (AMD EPYC).", "PBEsol+U single point, 2 runs (18 atoms, 12 k-points, spin-polarised): 11 to 13 s each on 4 vCPUs (AMD EPYC).", "Together these used 76 vCPU-minutes."]}}